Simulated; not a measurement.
{"formula": "Mo3Pt", "space_group": "Pm-3n", "property": "lattice thermal conductivity", "of": {"temperature_K": 300}, "method": {"name": "the phonons' Boltzmann equation with three-phonon, four-phonon and isotope scattering but none by electrons, and wave-like tunnelling between branches, on forces from r²SCAN", "program": "The DFT code, phono3py 4.13 and FourPhonon 1.3, with our own scripts for the force constants", "known_error": "In our test on six metals, against the lattice's part in published calculations that have the electrons' scattering, three came within 15% and three were about 2 to 4 times too high, and four carbides and nitrides that we checked for their high values were 4 to 9 times too high."}, "notes": ["The conductivity is a mean over directions, for the perfect lattice as it is at 0 K, whether or not that survives to this temperature.", "The force constants were fitted to the forces in 62 randomly displaced supercells, without the long-range forces of Born charges, which need a gap.", "In r²SCAN the crystal has no gap, or one of under 0.1 eV. Heat that electrons carry, which is most of a good metal's, is left out, and so is their scattering of phonons. In our test, InAs, InSb and black phosphorus, whose calculated gaps are under 0.1 eV, came within 13% of their measured conductivities. Cu, TiC and θ-TaN came within 15% of the lattice's part in published calculations that have that scattering, but W was 4 times as high. Al was about 2 to 3.5 times as high as published even without it. TiN, HfN, TaC and NbC, which were checked for their high values, were 4 to 9 times as high as published lattice parts.", "The strongest bonds set the cubic forces' share, which says little of a loosely held atom.", "The carriers' medians are weighted by the heat that each mode carries, and that of the free path needn't be the product of the other two. These medians follow whichever modes still carry the heat, so more scattering can raise them.", "Branches are counted from the lowest at each wavevector.", "The phonons' mesh has 1,331 wavevectors, and a listed mode's share of the heat is that of all its equivalent wavevectors together. The modes nearest Γ also stand for the longer waves that the mesh misses, so their shares, and those of the lowest frequencies, depend on the mesh.", "Tunnelling between branches is in the conductivity, and is left out of the shares of the heat and of the medians. Tunnelling isn't calculated again for any figure in grains, with one isotope or without four-phonon scattering.", "The grains' walls are taken to scatter every phonon.", "The heat capacity and the diffusivity too are the vibrations' alone.", "The supercells' electrons are smeared by 0.2 eV, which weakens any anomaly that comes from the Fermi surface.", "Wavevectors q are in the reciprocal axes of the conventional cell.", "The values leave out spin–orbit coupling."], "caution": "Some of these results are doubtful; see the notes after them.", "structure": {"cell": {"a": 4.985}, "sites": [["Mo", "6c", 0.25, 0, 0.5], ["Pt", "2a", 0, 0, 0]], "relaxed_in": "r²SCAN", "starting_structure": "a calculated one from the Materials Project"}, "values": {"conductivity_W_per_m_K": 11, "isotopically_pure_conductivity_W_per_m_K": 11, "conductivity_in_100_nm_grains_W_per_m_K": 7.3, "lattice_thermal_diffusivity_mm2_per_s": 4.1, "isochoric_heat_capacity_MJ_per_m3_K": 2.54, "heat_carriers": {"median_free_path_nm": 26, "median_speed_km_per_s": 2.3, "median_lifetime_ps": 11, "percent_of_heat_capacity_that_carries_half_the_heat": 2.3}, "frequency_below_which_heat_is_carried_cm-1": {"50%": 73, "90%": 185}, "percent_of_heat_by_frequency_cm-1": {"0 to 50": 34, "50 to 75": 17, "75 to 100": 16, "100 to 125": 6, "125 to 150": 6, "150 to 175": 10, "175 to 200": 4, "200 to 225": 5, "over 225": 3}, "percent_of_heat_by_branch": {"1": 15, "2": 18, "3": 25, "4": 5, "5": 4, "6": 5, "7 to 24": 29}, "modes_that_carry_the_most_heat": [{"branch": 3, "at": "q = (1/11, 1/11, 0)", "equivalent_wavevectors": 12, "frequency_cm-1": 47, "speed_km_per_s": 5.2, "lifetime_ps": 50, "percent_of_heat": 6.2}, {"branch": 3, "at": "q = (1/11, 0, 0)", "equivalent_wavevectors": 6, "frequency_cm-1": 38, "speed_km_per_s": 6.1, "lifetime_ps": 58, "percent_of_heat": 6.0}, {"branch": 3, "at": "q = (1/11, 1/11, 1/11)", "equivalent_wavevectors": 8, "frequency_cm-1": 53, "speed_km_per_s": 4.7, "lifetime_ps": 55, "percent_of_heat": 3.4}, {"branch": 2, "at": "q = (2/11, 1/11, 0)", "equivalent_wavevectors": 24, "frequency_cm-1": 40, "speed_km_per_s": 4.0, "lifetime_ps": 25, "percent_of_heat": 3.0}, {"branch": 2, "at": "q = (1/11, 1/11, 0)", "equivalent_wavevectors": 12, "frequency_cm-1": 31, "speed_km_per_s": 3.5, "lifetime_ps": 50, "percent_of_heat": 2.9}, {"branch": 3, "at": "q = (2/11, 1/11, 0)", "equivalent_wavevectors": 24, "frequency_cm-1": 75, "speed_km_per_s": 5.0, "lifetime_ps": 15, "percent_of_heat": 2.7}, {"branch": 3, "at": "q = (2/11, 1/11, 1/11)", "equivalent_wavevectors": 24, "frequency_cm-1": 77, "speed_km_per_s": 4.5, "lifetime_ps": 18, "percent_of_heat": 2.6}, {"branch": 2, "at": "q = (2/11, 1/11, 1/11)", "equivalent_wavevectors": 24, "frequency_cm-1": 43, "speed_km_per_s": 3.2, "lifetime_ps": 21, "percent_of_heat": 1.6}], "heat_capacity_weighted_anharmonic_linewidth_percent_of_frequency": 0.79, "cubic_forces_at_classical_thermal_displacements_percent_of_harmonic": 14, "four_phonon_percent_of_heat_carrying_phonons_scattering": 4, "tunnelling_percent_of_conductivity": 5}, "ground_state": {"method": "r²SCAN", "program": "dft", "energy_above_hull_meV_per_atom": 70, "magnetic_order": "none"}, "notes_on_the_results": {"notes": ["The conductivity would be 4% higher without four-phonon scattering, and 1% lower in the relaxation-time approximation.", "Our own correction for the longest sound waves, which phono3py's mesh samples poorly, gives 8% of the conductivity.", "The fitted force constants give no imaginary phonon.", "Its harmonic spectrum, by frozen waves, leaves it unsettled whether any mode is imaginary. The lowest came out at 6i cm⁻¹ at X.", "The remaining notes are on the crystal's structure and ground state.", "Learned potentials relaxed some other structures of this formula and put them higher, and DFT didn't calculate them, so one may still be lower."]}, "run_times": {"this_property": ["Drawing of randomly displaced supercells: 1 s on 4 vCPUs (AMD EPYC).", "r²SCAN single point, 66 runs: from 12 s (24 atoms, 48 k-points) to 61 s (24 atoms, 100 k-points) on 16 vCPUs, summing to 31 min.", "phono3py and FourPhonon, phonon Boltzmann transport with three-phonon scattering and randomly sampled four-phonon processes, after a fit of force constants to given forces (8 atoms, 1,331 three-phonon q-points): 79 s on 16 vCPUs (AMD EPYC).", "Together these used 8.5 vCPU-hours."]}}